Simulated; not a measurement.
{"formula": "SrCaAu2", "space_group": "Amm2", "property": "optical response and colour of a metal", "method": {"name": "r²SCAN", "program": "dft", "known_error": "In our tests on 21 metals, its reflectance near 633 nm missed the measured one by 4 percentage points in the median, but by 19 to 28 in copper, TiN and AuAl₂, and in an earlier test by 38 in VN."}, "notes": ["The spectrum is that of independent particles, without local fields or spin–orbit coupling. The free electrons' damping isn't calculated, but taken as 0.1 eV. The transitions between bands are smeared by 0.1 eV, and their lifetimes, which would smooth peaks and dips, are left out.", "A reflectance is a flat surface's at normal incidence, and the colour is that of its mirror reflection in daylight. They and ε are means over polarisations. The film is free-standing and has that mean ε, and the sunlight is AM1.5G. The sphere is far smaller than the wavelength, and a value for a range is a mean over photon energy. The dip is the lowest clear local minimum from 390 to 750 nm, and its place is only rough.", "r²SCAN puts the filled d bands of Au too high, so any transitions from them begin too low, in a true metal by some tenths of an eV.", "The lowest plasmon is taken as the first energy at which ε₁ rises through zero with an ε₂ under 2, or under 5 if that zero is sharp. The strongest peak of energy loss can lie far higher."], "structure": {"cell": {"a": 4.658, "b": 4.155, "c": 11.317}, "sites": [["Sr", "2a", 0, 0, 0], ["Ca", "2b", 0.5, 0, 0.2782], ["Au", "2a", 0, 0, 0.721], ["Au", "2b", 0.5, 0, 0.5652]], "relaxed_in": "r²SCAN", "starting_structure": "a calculated one from the Alexandria database"}, "values": {"unscreened_plasma_energy_of_free_electrons_eV": 4.4, "least_unscreened_plasma_energy_over_polarisations_eV": 3.87, "polarisation_of_plasmon_and_onset": "along a", "lowest_plasmon_eV": 2.33, "interband_onset_eV": null, "width_of_clear_window_above_plasmon_eV": 0.0, "reflectance_percent": {"450 nm": 38, "550 nm": 39, "633 nm": 59, "650 nm": 60}, "permittivity_at_633_nm": {"ε1": -5.2, "ε2": 6.5}, "dip_in_reflectance": {"wavelength_nm": 510, "reflectance_percent": 35}, "interband_ε2": {"0.5 eV": 31, "0.75 eV": 35, "1 eV": 27, "1.25 eV": 17, "1.5 eV": 12, "2 eV": 5.9, "3 eV": 7.3, "5 eV": 4.9}, "plasmonic_quality_−ε1/ε2_at_633_nm": 0.8, "colour_CIELAB": {"L*": 72, "a*": 14, "b*": 7, "C*": 16}, "sunlight_absorbed_by_an_opaque_piece_percent": 41, "daylight_through_a_10_nm_film_percent": 55, "width_of_hyperbolic_range_eV": 0.0, "absorption_of_a_small_sphere_in_water_um2_per_um3": {"400 to 700 nm": 34, "700 to 1350 nm": 8.2}, "mean_interband_ε2_from_800_to_2500_nm": 24}, "ground_state": {"method": "r²SCAN", "program": "dft", "energy_above_hull_meV_per_atom": 18, "magnetic_order": "none"}, "notes_on_the_results": {"notes": ["The free electrons' plasma energy is 4.40 eV (5.2 along a, 4.0 along b and 3.9 along c). The plasmon is given for light polarised along a, where the crystal conducts best. With the transitions between bands, the lowest plasmon lies at 2.33 eV, where that polarisation's ε₁ rises through zero and ε₂, with the free electrons' part, is 3.8. With such a loss a zero counts only if its width is under a fifth of its energy, and this one's width is 0.45 eV. By axis, the lowest plasmons are: 2.33 eV along a, none under 8 eV (a zero at 3.64 eV is too damped) along b and 8.00 eV (a zero at 0.66 eV is too damped) along c.", "Up to 8 eV, the mean ε₂ of the transitions between bands has local peaks of 35 at 0.8 eV, 7.4 at 3.1 eV and 5.0 at 5.1 eV. For light polarised along a, the ε₂ of the transitions between bands is already over 1 at 0.3 eV, the lowest energy that is looked at, so no onset is given. It is over 1 at the plasmon, so no clear window, in which it would stay under 1, opens there.", "At 633 nm, by axis, ε is −7.2 + 5.3i along a, −2.5 + 8.3i along b and −5.8 + 5.8i along c. Depending on the polarisation, it reflects 68% along a, 47% along b and 61% along c, a contrast of 22 points by the unrounded values.", "Between 0.5 and 5 eV, a small sphere of it in water absorbs with its most prominent peak at 2.15 eV, where its cross-section for each volume is 44 μm² per μm³ and ε is −3.4 + 3.6i for the polarisation that absorbs most. By 5 eV that cross-section has risen further, to 65. The sphere's plasmon needs ε₁ near −3.5 and a small ε₂.", "From 3.64 eV to 6.24 eV, ε₁ is negative for one polarisation and positive for another, and that is the widest of several such stretches. But to count as hyperbolic it has to be larger in size than ε₂ in both, and no such range is 0.05 eV wide. Within that stretch it comes nearest at 3.88 eV, where ε is −1.7 + 4.7i along a, 1.4 + 2.0i along b and −2.0 + 4.7i along c."]}, "run_times": {"this_property": ["r²SCAN single point with independent-particle optics (4 atoms, 576 k-points, 71 bands, k·p interpolation between the k-points): 65 s on 4 vCPUs (AMD EPYC)."]}}